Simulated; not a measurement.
{"formula": "Rb2KTcO4", "space_group": "I-4", "property": "spin–orbit splittings at the band edges", "method": {"name": "r²SCAN with spin–orbit coupling", "program": "dft", "known_error": "In our tests on 11 semiconductors with no atom heavier than tellurium, r²SCAN's split-off energies were typically 5% under the measured ones (in Carrier and Wei, arXiv:cond-mat/0403409), while its gaps are usually too narrow, and its spin splittings have had only one test against measurement (Sakano et al., arXiv:1205.3005)."}, "notes": ["The bands, and so the gap, were made self-consistent with spin–orbit coupling, with no atom moved.", "Coordinates of k are in the reciprocal axes of the conventional cell."], "caution": "Some of these results are doubtful; see the notes after them.", "structure": {"cell": {"a": 6.395, "c": 7.863}, "sites": [["Rb", "2a", 0, 0, 0], ["Rb", "2c", 0, 0.5, 0.25], ["K", "2b", 0, 0, 0.5], ["Tc", "2d", 0, 0.5, 0.75], ["O", "8g", 0.1788, 0.2998, 0.6764]], "relaxed_in": "r²SCAN", "starting_structure": "a calculated one from the Alexandria database"}, "values": {"r²SCAN_gap_without_the_coupling_eV": 1.08, "r²SCAN_gap_with_the_coupling_eV": 1.07, "valence_top_at": "near k = (0.13, 0.12, 0)", "conduction_bottom_at": "zone-boundary point k = (0, 0, 1)", "valence_spin_splitting_meV": 15, "valence_spin_splitting_coefficient_α_eV_Å": 0.05, "conduction_spin_splitting_meV": 0, "conduction_spin_splitting_coefficient_α_eV_Å": "under 0.05"}, "ground_state": {"method": "r²SCAN", "program": "dft", "energy_above_hull_meV_per_atom": 21, "magnetic_order": "none"}, "notes_on_the_results": {"notes": ["r²SCAN's gap with the coupling, 1.07 eV, is well under HSE06's with spin–orbit coupling, 2.21, which can make the spin splittings many times too large.", "Without the coupling, neither edge is a threefold level that lies clear of the other bands, so no split-off energy is given.", "Spins at the valence edge: the band's two branches lie 15 meV apart. The edge lies 0.174 Å⁻¹ from Γ, where time reversal makes them meet, and 5.9 meV higher than the band there. Near Γ they part by 2αk, with a linear coefficient α of 0.05 eV Å across [0 0 1] and next to nothing along it. The spins turn the opposite way to k as k goes round the point, in Dresselhaus's pattern. Their component along any one axis makes up at most 50% of their squared length, with each direction of k weighted by its splitting squared. Rashba's pattern makes up 0% of the spins' squared length, with the same weights.", "Spins at the conduction edge: the band's two branches lie within 1 meV of each other. Near the zone-boundary point k = (0, 0, 1) they have no splitting that is linear in k, or one with a coefficient under 0.05 eV Å. The fit gives about 0.047, which is too small to be resolved here.", "The remaining notes are on the crystal's structure and ground state.", "At its size, the gap in r²SCAN is typically 20 to 40% too narrow, by our tests, and can be under half the real one."]}, "run_times": {"this_property": ["r²SCAN+SOC single point with band energies (8 atoms, 4×4×4 k-mesh, with a search for the band edges over many further k-points): 10 s on 16 vCPUs (Intel Xeon)."]}}